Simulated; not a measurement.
{"step": "CH2NH* → CH2N* + H*", "face": "NiSi₂(111)", "about": "Part of a network of reactions for the thermal atomic layer deposition of NiSi2 on itself. The slab was cut from the crystal at rev-vdW-DF2's lattice (a = 5.437 Å), and is 10.9 Å thick, with its lowest 50% of atoms held and Si outermost. In rev-vdW-DF2 it had the lowest surface energy of 18 endings of 9 low-index faces that aren't polar, each in its smallest cell, at chemical potentials midway between those of the film's equilibria with its two neighbouring solids. In rev-vdW-DF2's tests of this slab with Cl, CO and an adatom, a finer k-mesh than the energies' moved an energy of adsorption by up to 0.02 eV (2.5%), a wider cell (where the site was the same) by 0.009 eV (1.1%), and more held layers by 0.01 eV (1.2%), where the percentages are of those energies' mean size.", "method": "Plane-wave PAW DFT in our DFT code. rev-vdW-DF2 made the structures and vibrations, from starts that learned potentials proposed, and r²SCAN+rVV10, optB88-vdW and RPBE are single points on those structures. optB88-vdW is close kin to rev-vdW-DF2, so their agreement shows little, and RPBE has no dispersion, so it binds large fragments too weakly. A star marks what is adsorbed. Each fragment is alone in its cell on a clean face, where a film that grows is crowded and rough. Energies are electronic, with no zero-point energy unless they say so. The slab is Ni36Si72, with its lowest 54 atoms held, in a cell of 1.15 nm² by 27.5 Å, with a dipole correction. Its k-mesh is 2×2 shifted for structures and 3×3 shifted for energies, which are extrapolated from a Gaussian smearing of 0.2 eV. Each energy had a search for lower electronic states. rev-vdW-DF2's also tested for a magnet, and the other methods have spin only where it found one. Wavenumbers are with the slab held still, so by the reduced mass the stretch of a bond to one of its atoms is too low, by up to about half where that atom is much the lighter. Reactants and products are each at their lowest found, and apart, from runs that aren't among those timed here. Free molecules and solids were relaxed in rev-vdW-DF2 too, in cells and meshes of their own, and each method has one cutoff for them and the slab. Atoms count as bonded within 1.22 times the sum of their covalent radii plus 0.1 Å, and hollows of different stacking aren't told apart.", "search": "The learned potential PET-MAD began 18 scans and 40 guesses with the bonds half made, and refined the lowest, which it also tried at 24 other places. Another learned potential climbed from 32 copies of the lowest tops. DFT tried 1 of the lowest paths, and a lower one may exist. Moves between sites and conformers are taken to be faster than the step. One calculator jumped between all these structures, which is the likely cause of any warning on its trajectory's energy.", "known_errors": ["Against 15 barriers of small molecules on Ru, Rh, Ir and NiAl, derived from measurements (three are those of functionals that match molecular beams, one of them RPBE), the mean absolute error was 0.41 eV (46% of the mean size) in rev-vdW-DF2, 0.50 (55%) in r²SCAN+rVV10, 0.35 (39%) in optB88-vdW and 0.16 (18%) in RPBE. On average rev-vdW-DF2 put the 7 from the gas 0.56 eV (77%) too low, the 5 splittings on the surface 0.29 eV (31%) too low and the 3 recombinations 0.28 eV (22%) too high. In rev-vdW-DF2, 29 differences between them of over 0.2 eV (0.87 on average) were 58% off, and 86% had the right sign. So rev-vdW-DF2 missed our pass mark (0.2 eV and 25%, with differences under 50% off and 85% right in sign). RPBE met it. Trends between faces are barely tested. No measured case had a halogen, a precursor or a large ligand, or was on Mo or a silicide.", "A random 162 steps were searched again on PET-MAD alone, about three times as hard and from another seed. In rev-vdW-DF2 its top was over 0.1 eV lower (about 14% of a typical barrier) in 24, and that much higher in 11. Only 10 of the lower ones were converged saddles that lead to the products, and those were at most 0.5 eV lower.", "As a test of the program alone, VASP made r²SCAN+rVV10 single points on the same structures for 1099 steps of smaller fragments without spin. Its barriers differed from our DFT code's by a mean 0.004 eV (0.6% of their mean size), and by at most 0.03."], "outcome": "The top is a saddle that was converged on DFT's forces, with a negative curvature along its mode. DFT relaxations from its two sides gave the structures before and after it. Those could stop at 0.05 eV/Å, so either may be a shelf and no true minimum.", "top_above_the_reactants_eV": {"rev-vdW-DF2": 1.09, "r²SCAN+rVV10": 1.1, "optB88-vdW": 1.13, "RPBE": 1.22, "range": "0.13 eV, 11% of their mean size (0.04 eV without RPBE)"}, "top_above_the_free_molecule_eV": {"rev-vdW-DF2": -0.33, "r²SCAN+rVV10": -0.47, "optB88-vdW": -0.32, "RPBE": 0.43, "range": "0.90 eV, 232% of their mean size (0.15 eV without RPBE)", "signs": "differ, but only by RPBE's"}, "reaction_energy_eV": {"rev-vdW-DF2": 0.31, "r²SCAN+rVV10": 0.22, "optB88-vdW": 0.25, "RPBE": 0.16, "range": "0.15 eV, 64% of their mean size (0.09 eV without RPBE)", "signs": "agree"}, "rates": {"about": "By transition-state theory, at kT/h over the highest in free energy of the top and the two sides, with no tunnelling, diffusion or count of equivalent paths. Where two fragments meet, a constant is per site, and is to be multiplied by both coverages. The adsorbate's atoms vibrate harmonically on a rigid slab, with imaginary modes and those under 50 cm⁻¹ raised to that, which understates the entropy of what is loosely bound.", "°C": [200, 300, 400], "forward": {"rev-vdW-DF2_zero_point_change_to_the_top_eV": -0.17, "rev-vdW-DF2_prefactor_over_the_top_at_300_°C_per_s": "4.3e+12", "log10_rate_constant_per_s": {"rev-vdW-DF2": [2.8, 4.6, 5.8], "r²SCAN+rVV10": [2.7, 4.5, 5.7], "optB88-vdW": [2.4, 4.2, 5.5], "RPBE": [1.4, 3.4, 4.8], "range": [1.4, 1.2, 1.0], "range_without_RPBE": [0.4, 0.4, 0.3]}}, "backward": {"rev-vdW-DF2_zero_point_change_to_the_top_eV": -0.04, "rev-vdW-DF2_prefactor_over_the_top_at_300_°C_per_s": "4.3e+11", "log10_rate_constant_per_s": {"rev-vdW-DF2": [3.8, 5.2, 6.1], "r²SCAN+rVV10": [2.7, 4.3, 5.3], "optB88-vdW": [2.7, 4.2, 5.3], "RPBE": [0.8, 2.6, 4.0], "range": [3.0, 2.6, 2.1], "range_without_RPBE": [1.1, 1.0, 0.8]}}, "from_the_gas": {"about": "Of an ideal gas that is trapped at every collision, and then either leaves or takes this step, on 15 sites a nm².", "collisions_per_site_and_s_at_10_Pa": [15000.0, 14000.0, 13000.0], "log10_chance_per_collision": {"rev-vdW-DF2": [-0.4, -1.0, -1.4], "r²SCAN+rVV10": [0.0, -0.2, -0.5], "optB88-vdW": [-0.5, -1.1, -1.5], "RPBE": [-8.3, -7.6, -7.1], "range": [8.3, 7.4, 6.6], "range_without_RPBE": [0.5, 0.9, 1.0]}}}, "in_rev-vdW-DF2": {"apart": {"CH2NH*": "C to 1 Si; N to 1 Si", "CH2N*": "N to 1 Si", "H*": "H to 1 Si"}, "along_the_path": {"before": {"eV_against_the_top_on_the_structures_mesh": -1.03, "parting_N4–H5_Å": 1.03, "bonded": "C to 1 Si; N to 1 Ni and 1 Si"}, "top": {"eV_against_the_top_on_the_structures_mesh": 0.0, "parting_N4–H5_Å": 1.55, "bonded": "C to 1 Si; N to 1 Ni and 1 Si; H to 1 Si"}, "after": {"eV_against_the_top_on_the_structures_mesh": -0.6, "parting_N4–H5_Å": 2.79, "bonded": "C to 1 Si; N to 1 Ni and 1 Si; H to 1 Si"}}, "at_the_top": {"bonds_to_the_slab_Å": {"C1–Si(s)": [1.97], "N4–Si(s)": [1.77], "N4–Ni(s)": [2.09], "H5–Si(s)": [1.65]}, "own_bonds_Å": {"C1–H2": 1.1, "C1–H3": 1.1, "C1–N4": 1.47}, "bader_charge_e": -1.7, "bader_charges_e": {"C1": -0.26, "H2": 0.04, "H3": 0.04, "N4": -1.34, "H5": -0.16}, "work_function_eV": {"clean": 4.74, "with_it": 4.58}, "d_band_centre_of_the_bonded_atoms_when_clean_eV": -2.67, "largest_move_of_a_slab_atom_Å": 0.2, "wavenumbers_cm-1": "1207i 159 292 338 472 509 679 861 964 1115 1140 1312 1383 2909 2965", "structure_Å": "C1 0.00 0.00 1.60; H2 -0.79 0.66 2.01; H3 0.33 -0.69 2.39; N4 1.16 0.74 1.07; H5 2.38 -0.19 1.22; Si(s) -0.72 -0.94 0.02; Ni(s) 1.22 0.12 -0.92; Si(s) 1.18 2.25 0.15; Si(s) 3.16 -1.03 0.02"}}, "notes": ["No barrier was sought between the gas and its adsorbed state."], "run_times": ["a search for a fragment's poses with the learned potential PET-MAD (113 atoms): 218 s on 16 vCPUs (AMD EPYC).", "a search for a step's saddles with the learned potential PET-MAD (113 atoms): 755 s on 16 vCPUs (Intel Xeon).", "rev-vdW-DF2 search for a saddle and its ends in our DFT code, with the learned potential PET-MAD choosing the steps (113 atoms): 900 s on 16 vCPUs (Intel Xeon).", "rev-vdW-DF2 relaxation of a slab in our DFT code (108 atoms): 33 s on 16 vCPUs (AMD EPYC).", "rev-vdW-DF2 single point on a slab in our DFT code, with a search for lower electronic states, 3 runs (108 to 113 atoms): 26 to 305 s each on 16 vCPUs (AMD EPYC).", "r²SCAN+rVV10 single point on a slab in our DFT code, with a search for lower electronic states, 2 runs (108 to 113 atoms): 128 to 194 s each on 16 vCPUs (AMD EPYC).", "optB88-vdW single point on a slab in our DFT code, with a search for lower electronic states, 2 runs (108 to 113 atoms): 47 to 137 s each on 16 vCPUs (AMD EPYC, Intel Xeon).", "RPBE single point on a slab in our DFT code, with a search for lower electronic states, 2 runs (108 to 113 atoms): 45 to 50 s each on 16 vCPUs (AMD EPYC).", "searches for saddles and their ends with a learned potential, and not DFT (113 atoms): 16 s on one shared H100.", "rev-vdW-DF2 force constants of an adsorbate by finite differences in our DFT code (113 atoms): 429 s on 16 vCPUs (AMD EPYC)."]}